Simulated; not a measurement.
{"material": "amorphous SiO₂/largely crystalline HfO₂ with an oxide layer of 50% Tm and 50% Y", "family": "dipole layers between amorphous silica and largely crystalline hafnia", "design": {"dopant": "Y", "codopant": "Tm", "share": 50}, "added_cations_1e14_per_cm2": {"Tm": 3.63, "Y": 3.63}, "method": "Learned potentials made this structure. NEP89 quenched the two films, and PET-MAD relaxed them, and then, with every mass set to 25 u, melted the middle of the stack at 5000 K, held it at 3200 K for 4.5 ps, cooled it to 1400 K in 9 ps and then to 100 K, and relaxed it. r²SCAN in our DFT code at 500 eV (PAW, Γ point, dipole correction) then relaxed it for up to 12 steps, towards 0.12 eV/Å. Atoms tagged 0 stayed where the potentials put them, and those tagged 2 moved as one body. The undoped stacks' and crystalline oxides' values were calculated beforehand in our DFT code, with the same PAW files. A threshold shift is the vacuum step of a blank, which is the same stack with a layer of HfO₂, less this stack's. The learned potential is poor for open 4f shells, so it melted Lu in place of Tm, and only the DFT relaxation tells the two apart. There Tm is trivalent, with its 4f electrons held in the core, so their levels are left out of the gap.", "check_against_measurements": "This method missed its check: for six elements, differences between mean shifts were 0.32 V off, where 0.25 was allowed and predicting no change gives 0.44. That supports a large change's direction, and not its size. The other quantities are unchecked. No measured shift was compared for Tm. Measured with Y alone, in other stacks: −0.14 V for 0.1 nm of its oxide, and −0.22 V for 0.7 nm (Zheng et al., IEEE Transactions on Electron Devices, 2022).", "limits": "There is no silicon channel, gate metal or fixed charge, and the layer was put at the interface by hand. The potentials have no explicit long-range electrostatics. PET-MAD's energies favour large dipoles more than r²SCAN's do, so it probably exaggerates differences between layers. The slab's free faces can set its gap. The melt's height is fixed by an assumed volume for each oxide, which the added thickness mostly repeats.", "note": "This is one small glass. Its step scatters from glass to glass by 0.6 to 1.2 V, depending on the layer, so only the mean of many is a prediction. A state's shares are as our DFT code divides it among the atoms, and another division would give other shares.", "caution": "Some of these results are doubtful; see the notes after them.", "zero_of_the_shifts": "The blank only adds HfO₂ to HfO₂, which should shift nothing, yet its vacuum step lies 0.26 ± 0.05 V from that of the stack with no layer, for an unknown cause. So the zero of these shifts is unsure by about that much, and those from the blank were mostly more negative than the measured ones.", "threshold_shift_of_all_cells_V": {"mean": -0.305, "standard_error": 0.077, "cells": 127, "mean_from_the_stack_with_no_layer": -0.043}, "r2SCAN": {"vacuum_step_hafnia_less_silica_eV": -1.343, "slab_gap_eV": 4.068, "highest_filled_state_shares": {"Si": 0.0, "O": 0.95, "Hf": 0.03, "Tm": 0.01, "Y": 0.0}, "lowest_empty_state_shares": {"Si": 0.0, "O": 0.4, "Hf": 0.6, "Tm": 0.0, "Y": 0.0}, "threshold_shift_V": -0.436, "largest_force_left_eV_per_angstrom": 0.113, "dopants": {"Tm": {"effective_coordination_number": 5.64, "oxygen_bond_angstrom": 2.237, "share_of_its_oxygens_on_Si": 0.19, "share_of_its_oxygens_on_Hf": 0.95}, "Y": {"effective_coordination_number": 4.62, "oxygen_bond_angstrom": 2.21, "share_of_its_oxygens_on_Si": 0.56, "share_of_its_oxygens_on_Hf": 0.67}}, "Si_O_Si_bridges": 41, "oxygens_on_one_Si": 14, "O_O_bonds": 0}, "structure_from_the_learned_potentials": {"cell_angstrom": [10.5, 10.5, 29.0], "elements": "Si O O Si O O O O O O O O O O Si O O O O Si O Si O Si O O O Si O O Si O Si Si O O O O O Si O O Si Si Si Si Si O O O O O O Si Si O O O Si Si Si Si O O O O O O Si Si O O O O O Hf O O Hf Hf O O O Hf Hf O Hf O Hf O O Hf O O O O O O O O O O Hf Hf O Hf O Hf Hf Hf O O Hf O O O O O O O O Hf O O O O O O Hf O O Hf O Hf Hf O Hf O Hf Hf Hf O O O Tm O Y Y O Tm O O O O O Tm Tm O O Y O Y O O", "tags": "01100000110010110111111101010010011001101110101111100110110000110000011012222112121222122211122222122121112111112111221112112121122211112221212211111111111111111111", "positions_angstrom": [[5.218, 5.362, 7.873], [1.478, 4.31, 11.833], [8.042, 6.123, 9.495], [4.324, 3.213, 5.984], [1.137, 1.319, 5.8], [6.629, 0.207, 6.002], [0.399, 10.289, 7.954], [4.559, 6.758, 7.314], [3.151, 3.398, 9.994], [6.413, 1.926, 10.323], [2.836, 3.386, 5.342], [2.194, 7.564, 6.53], [0.746, 8.53, 10.077], [7.838, 1.337, 8.12], [2.111, 2.432, 9.182], [10.38, 4.985, 9.87], [4.456, 1.588, 6.113], [8.9, 9.281, 9.357], [6.318, 7.224, 11.156], [8.277, 4.29, 12.782], [5.551, 5.355, 9.453], [3.897, 10.295, 9.088], [2.763, 0.938, 9.05], [6.41, 8.974, 15.369], [0.028, 6.51, 5.382], [9.592, 9.503, 11.89], [10.154, 7.907, 7.535], [0.239, 3.82, 10.946], [5.563, 3.87, 5.108], [4.366, 4.037, 7.407], [3.033, 3.896, 11.564], [4.326, 9.26, 6.162], [7.028, 4.199, 5.81], [9.053, 5.002, 8.948], [0.944, 8.171, 12.918], [3.38, 8.829, 8.526], [7.637, 2.713, 6.018], [4.546, 10.373, 10.611], [7.697, 3.245, 13.851], [1.472, 2.885, 6.079], [5.142, 6.108, 14.017], [7.068, 9.96, 11.132], [5.916, 0.654, 11.186], [0.607, 7.782, 6.212], [3.752, 6.2, 13.145], [0.201, 0.11, 6.333], [8.64, 10.1, 10.714], [7.213, 4.831, 11.665], [8.712, 4.964, 18.095], [9.493, 3.585, 11.94], [3.47, 2.763, 12.578], [1.792, 2.91, 7.67], [9.182, 0.542, 6.021], [6.748, 5.873, 10.475], [7.866, 2.066, 9.536], [9.522, 5.233, 7.431], [5.542, 0.641, 12.741], [0.737, 2.513, 10.071], [10.381, 8.952, 8.767], [7.81, 1.194, 6.518], [5.103, 0.162, 6.554], [3.623, 8.076, 7.101], [8.313, 3.564, 9.227], [8.857, 1.186, 10.483], [5.194, 0.178, 8.162], [0.514, 9.245, 5.498], [6.644, 5.122, 7.105], [0.252, 3.848, 5.606], [9.777, 5.136, 5.844], [0.74, 9.146, 11.632], [2.489, 6.052, 14.156], [8.309, 4.967, 5.122], [0.203, 9.855, 20.322], [5.447, 8.523, 22.067], [5.448, 5.804, 21.883], [1.95, 7.058, 23.464], [1.949, 5.805, 21.883], [3.4, 1.55, 18.833], [7.117, 3.518, 18.135], [5.445, 1.803, 23.456], [7.254, 10.219, 20.056], [3.695, 0.51, 23.821], [3.663, 9.88, 20.246], [7.196, 9.641, 22.353], [0.197, 4.396, 22.37], [1.944, 3.278, 22.074], [2.635, 8.37, 14.542], [7.194, 2.95, 23.89], [8.944, 1.803, 23.459], [8.947, 3.281, 22.078], [0.887, 8.042, 15.601], [4.072, 3.364, 18.126], [9.248, 9.971, 17.943], [7.196, 8.205, 23.886], [1.94, 0.555, 21.869], [8.951, 5.809, 21.889], [8.944, 0.556, 21.87], [1.949, 8.525, 22.066], [7.052, 10.337, 15.948], [0.195, 2.95, 23.892], [5.445, 0.552, 21.869], [6.931, 7.24, 19.586], [3.697, 4.393, 22.363], [1.879, 0.388, 19.665], [0.122, 4.905, 20.102], [5.425, 5.99, 19.875], [3.698, 8.207, 23.885], [2.058, 5.646, 19.67], [9.168, 0.59, 19.649], [0.12, 8.341, 17.509], [0.204, 4.361, 16.236], [2.068, 4.184, 18.268], [5.448, 7.057, 23.465], [3.665, 7.805, 12.743], [1.403, 6.818, 18.122], [3.752, 4.5, 20.193], [7.194, 0.508, 23.826], [3.7, 5.762, 23.838], [6.295, 7.789, 16.545], [5.643, 2.61, 16.866], [5.7, 2.535, 19.331], [3.698, 9.641, 22.349], [7.152, 4.695, 20.237], [8.42, 2.898, 16.601], [7.198, 5.762, 23.843], [4.949, 9.076, 14.674], [8.948, 8.528, 22.075], [8.482, 2.382, 19.141], [8.739, 6.025, 19.79], [5.447, 3.277, 22.071], [0.205, 5.762, 23.846], [1.944, 1.803, 23.457], [3.775, 4.539, 16.346], [5.278, 0.627, 19.698], [5.212, 5.939, 15.997], [1.695, 9.596, 18.093], [0.199, 9.643, 22.351], [0.192, 0.508, 23.826], [8.95, 7.06, 23.471], [8.836, 5.008, 15.812], [7.197, 4.395, 22.368], [0.465, 1.702, 19.228], [3.695, 2.951, 23.886], [0.202, 8.206, 23.885], [1.933, 5.604, 16.228], [9.226, 6.979, 16.163], [9.562, 7.71, 14.094], [3.239, 0.716, 12.834], [5.463, 5.014, 18.164], [6.979, 1.943, 15.386], [5.406, 9.826, 18.221], [9.38, 7.628, 18.91], [8.923, 5.54, 13.742], [3.516, 7.354, 16.257], [7.427, 8.453, 14.148], [7.367, 8.852, 18.205], [10.358, 3.461, 18.212], [3.712, 7.011, 19.54], [3.852, 5.271, 11.837], [5.784, 8.551, 12.625], [6.881, 4.938, 16.09], [3.624, 8.588, 18.062], [2.494, 10.264, 14.559], [1.689, 10.405, 11.638]]}, "structure_after_r2SCAN": {"cell_angstrom": [10.5, 10.5, 29.0], "elements": "Si O O Si O O O O O O O O O O Si O O O O Si O Si O Si O O O Si O O Si O Si Si O O O O O Si O O Si Si Si Si Si O O O O O O Si Si O O O Si Si Si Si O O O O O O Si Si O O O O O Hf O O Hf Hf O O O Hf Hf O Hf O Hf O O Hf O O O O O O O O O O Hf Hf O Hf O Hf Hf Hf O O Hf O O O O O O O O Hf O O O O O O Hf O O Hf O Hf Hf O Hf O Hf Hf Hf O O O Tm O Y Y O Tm O O O O O Tm Tm O O Y O Y O O", "tags": "01100000110010110111111101010010011001101110101111100110110000110000011012222112121222122211122222122121112111112111221112112121122211112221212211111111111111111111", "positions_angstrom": [[5.218, 5.362, 7.873], [1.396, 4.112, 11.858], [8.077, 6.127, 9.466], [4.324, 3.213, 5.984], [1.137, 1.319, 5.8], [6.629, 0.207, 6.002], [0.399, 10.289, 7.954], [4.559, 6.758, 7.314], [3.113, 3.257, 10.031], [6.369, 1.994, 10.258], [2.836, 3.386, 5.342], [2.194, 7.564, 6.53], [0.765, 8.594, 10.071], [7.838, 1.337, 8.12], [2.076, 2.355, 9.163], [10.406, 4.941, 9.852], [4.456, 1.588, 6.113], [8.894, 9.292, 9.356], [6.36, 7.247, 10.992], [8.237, 4.366, 12.609], [5.527, 5.326, 9.435], [3.914, 10.285, 9.105], [2.738, 0.873, 9.021], [6.073, 9.037, 15.046], [0.028, 6.51, 5.382], [9.598, 9.65, 11.852], [10.154, 7.907, 7.535], [0.195, 3.722, 10.892], [5.563, 3.87, 5.108], [4.366, 4.037, 7.407], [2.967, 3.783, 11.582], [4.326, 9.26, 6.162], [7.028, 4.199, 5.81], [9.077, 4.995, 8.936], [0.774, 8.162, 12.828], [3.38, 8.829, 8.526], [7.637, 2.713, 6.018], [4.578, 10.387, 10.651], [7.715, 3.493, 13.85], [1.472, 2.885, 6.079], [4.9, 6.228, 13.793], [7.034, 10.039, 11.123], [5.921, 0.772, 11.211], [0.607, 7.782, 6.212], [3.498, 6.228, 12.931], [0.201, 0.11, 6.333], [8.602, 10.159, 10.679], [7.099, 4.772, 11.535], [8.328, 4.975, 17.788], [9.39, 3.536, 11.822], [3.444, 2.735, 12.666], [1.792, 2.91, 7.67], [9.182, 0.542, 6.021], [6.747, 5.86, 10.377], [7.83, 2.106, 9.503], [9.522, 5.233, 7.431], [5.63, 0.948, 12.766], [0.669, 2.428, 9.995], [10.381, 8.952, 8.767], [7.81, 1.194, 6.518], [5.103, 0.162, 6.554], [3.623, 8.076, 7.101], [8.291, 3.588, 9.171], [8.813, 1.242, 10.46], [5.194, 0.178, 8.162], [0.514, 9.245, 5.498], [6.644, 5.122, 7.105], [0.252, 3.848, 5.606], [9.777, 5.136, 5.844], [0.731, 9.225, 11.608], [2.239, 6.042, 13.922], [8.309, 4.967, 5.122], [-0.204, 9.872, 20.026], [5.029, 8.561, 21.764], [5.03, 5.842, 21.58], [1.533, 7.097, 23.162], [1.532, 5.843, 21.58], [2.998, 1.544, 18.502], [6.728, 3.527, 17.838], [5.027, 1.841, 23.153], [6.844, 10.235, 19.748], [3.278, 0.548, 23.518], [3.258, 9.903, 19.945], [6.778, 9.679, 22.05], [-0.22, 4.434, 22.068], [1.527, 3.316, 21.771], [2.303, 8.359, 14.354], [6.776, 2.989, 23.588], [8.526, 1.841, 23.156], [8.529, 3.32, 21.775], [0.578, 7.977, 15.403], [3.677, 3.343, 17.776], [8.868, 9.992, 17.657], [6.778, 8.243, 23.584], [1.523, 0.593, 21.567], [8.533, 5.848, 21.586], [8.526, 0.594, 21.567], [1.531, 8.563, 21.764], [6.731, 10.343, 15.722], [-0.223, 2.988, 23.589], [5.028, 0.59, 21.566], [6.498, 7.226, 19.226], [3.279, 4.431, 22.06], [1.472, 0.416, 19.371], [-0.289, 4.908, 19.806], [5.007, 5.985, 19.571], [3.281, 8.245, 23.583], [1.653, 5.631, 19.373], [8.765, 0.612, 19.356], [-0.274, 8.341, 17.266], [-0.18, 4.372, 15.923], [1.681, 4.208, 17.942], [5.03, 7.095, 23.163], [3.393, 7.805, 12.477], [1.006, 6.831, 17.863], [3.342, 4.504, 19.908], [6.776, 0.547, 23.523], [3.282, 5.8, 23.535], [5.897, 7.845, 16.187], [5.294, 2.583, 16.525], [5.281, 2.55, 19.002], [3.28, 9.68, 22.046], [6.736, 4.707, 19.933], [8.075, 2.88, 16.363], [6.78, 5.8, 23.54], [4.64, 9.282, 14.289], [8.53, 8.566, 21.772], [8.083, 2.405, 18.869], [8.324, 6.022, 19.476], [5.03, 3.316, 21.769], [-0.213, 5.801, 23.543], [1.526, 1.841, 23.155], [3.415, 4.519, 16.02], [4.874, 0.642, 19.391], [4.863, 5.943, 15.767], [1.287, 9.606, 17.833], [-0.219, 9.682, 22.048], [-0.226, 0.547, 23.524], [8.532, 7.098, 23.168], [8.468, 4.977, 15.477], [6.779, 4.434, 22.065], [0.059, 1.718, 18.95], [3.277, 2.989, 23.584], [-0.216, 8.244, 23.582], [1.556, 5.604, 15.971], [8.834, 7.005, 15.878], [9.277, 7.797, 13.898], [3.288, 0.688, 13.089], [5.041, 4.999, 17.86], [6.673, 1.94, 15.067], [4.999, 9.844, 17.922], [8.947, 7.647, 18.632], [8.822, 5.686, 13.432], [3.195, 7.356, 16.021], [7.106, 8.522, 13.853], [6.978, 8.871, 17.885], [9.94, 3.447, 17.885], [3.302, 7.009, 19.25], [3.691, 5.226, 11.69], [5.503, 8.512, 12.305], [6.52, 4.934, 15.868], [3.217, 8.623, 17.811], [2.181, 10.245, 14.626], [1.804, 10.385, 11.741]]}, "notes_on_the_results": {"known_limit": "Where our DFT code holds a lanthanide's 4f shell in the core, it uses pslibrary's PAW files with an added f projector. That projector was set by agreement with VASP, so a repeat in VASP isn't wholly independent. "}, "run_times": ["melt and quench of 2 cells with the learned potential PET-MAD, 64 runs (164 atoms): 2,358 to 5,002 s each on 4 vCPUs (AMD EPYC, Intel Xeon).", "r²SCAN relaxation in our DFT code, 128 runs (164 atoms): 153 to 1,364 s each on 16 vCPUs (AMD EPYC, Intel Xeon).", "HSE06 single point in our DFT code, 4 runs (164 atoms): 832 to 1,126 s each on 16 vCPUs (AMD EPYC, Intel Xeon)."]}